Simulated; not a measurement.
{"subject": "Diffusion of one Co adatom on Mo(110) with Ge in a quarter of its top layer", "series": ["Adatoms on Mo(110) with Ge in a quarter of its top layer, in which the adatom changes", "Co adatoms on Mo(110), with a solute in a quarter of its top layer, in which the solute changes"], "substrate": "The cell has Mo₆₀Ge₄ and one adatom, in 10.89 × 10.89 Å at 109°, and is 22.2 Å high. It was cut from the bcc crystal (a = 3.143 Å in r²SCAN+rVV10), with close-packed rows along x, and its lowest 32 atoms are held. The added element's arrangement is a chosen model, p(2×2), and wasn't compared with others, such as mixed, clustered or misfitted ones. The clean slab was relaxed in each semilocal method, also from one random shake, which found nothing lower by over 0.02 eV. No other reconstruction was tried, whatever the real face does.", "method": {"r²SCAN+rVV10": "Plane-wave PAW in the DFT code, with a cutoff of 510 eV (the middle of a smooth one), 3 × 3 k-points centred on Γ, Gaussian smearing of 0.15 eV extrapolated to zero, and a dipole correction. Spin is collinear, with a free moment. Each site and saddle is converged to 0.03 eV/Å on DFT's own forces, and each saddle's DFT curvature along its path is negative or nearly zero, unless a doubt says otherwise. Forces had an SCF tolerance of 1e-6 eV an atom, which is looser than the default. Each energy had the default, and the program's search for lower electronic states.", "PBEsol": "Converged in the same way at its own lattice constant (-0.4%), with a cutoff of 420 eV. Its points began at r²SCAN+rVV10's, and it had no search of its own for other sites or paths.", "RPBE": "Converged in the same way at its own lattice constant (+1.0%), with a cutoff of 420 eV. r²SCAN+rVV10's points didn't give its barriers, so it had a search of its own, from those paths.", "search": "The learned potential PET-OMat-S v1.0.0, corrected to this case's 35 r²SCAN+rVV10 points, proposed the structures. From 14 unlike places it found 2 sites and traced 5 paths between sites, and 5 exchanges with one surface atom, of which DFT followed the lowest if it came within about 0.6 eV of the hops. Every energy here is DFT's, but which sites a saddle joins, and the stability of each point in other directions, rest on that corrected potential.", "left_out": "The energies have no zero-point or thermal part, and no spin–orbit coupling. The cell is neutral, and the surface has no defects but those named."}, "known_errors": ["No measurement on a strained, capped, alloyed or partly covered metal was compared. Against 87 measured barriers on flat faces, mostly of metals, r²SCAN+rVV10's median error is 26% (0.08 eV), more often too high than too low, which misses our mark of 20%. Between cases that share an adatom or a substrate and differ by over 0.1 eV, it has the right order in 169 of 186 pairs, with a mean error of 47% of the mean difference. The measurements have errors too, and those of different laboratories sometimes differ severalfold. On the 67 that all three have, the median errors are 25% in r²SCAN+rVV10, 26% in PBEsol and 19% in RPBE.", "Against 26 measured adsorption energies of metal atoms, nearly all on metals, r²SCAN+rVV10's median error is 26% (0.53 eV; always guessing the measured median gives 15%), and it binds too strongly in 21. That misses our mark of 10%.", "A harder search from other starts, begun on another potential, was made for 24 random cases of this sort. It changed none of 31 barriers by over 0.03 eV, and 2 more had a value in only one of the searches. Rearranged structures are only met by chance, and it met one over 0.1 eV below the usual search's lowest in 1 of those cases. In one its lowest site was 1.6 eV (20%) higher.", "In 15 random cases on flat metals, two more layers with a finer k-mesh and more vacuum changed barriers by a mean of 0.01 eV (2% of their mean size) and at most 0.03 eV, and adsorption energies by a mean of 0.04 eV (1% or less of their mean size) and at most 0.14 eV. In 1 case the larger cell gave no barrier. In one more the two cells' lowest sites were unlike structures, 2.8 eV apart.", "In 11 random cases on flat metals, a wider cell changed barriers by a mean of 0.01 eV (3% of their mean size) and at most 0.07 eV, and adsorption energies by a mean of 0.04 eV (1% of their mean size) and at most 0.11 eV. In one more the two cells' lowest sites were unlike structures, 1.1 eV apart."], "meanings": "An adsorption energy is from the clean slab and the free atom, and is negative where the atom binds. A barrier for hopping is the highest saddle on the lowest route that was found from the adatom's lowest site to a copy of it, less that site's energy. A structure counts as rearranged, and not as a site, if an atom of the slab has left its place, or if the adatom lies over 2 Å below where it would touch the slab from above (by covalent radii). In an exchange the adatom takes a surface atom's place, and that atom becomes the adatom. Its barrier also counts from the lowest site.", "energies_eV": {"barrier for hopping, in the easiest direction": {"r²SCAN+rVV10": 0.545, "PBEsol": 0.648, "RPBE": 0.576}, "barrier for exchange with a surface atom": {"r²SCAN+rVV10": 0.479, "PBEsol": 0.346, "RPBE": 0.394}, "adsorption energy": {"r²SCAN+rVV10": -3.783, "PBEsol": -4.732, "RPBE": -3.451}}, "agreement_between_methods": ["The barrier for hopping spans 0.103 eV among these 3 methods, or 17% of their mean size.", "The adsorption energy spans 1.281 eV among these 3 methods, or 32% of their mean size.", "Of the easiest hop and exchange, exchange is lower in r²SCAN+rVV10, PBEsol and RPBE.", "They agree on the sign of each energy that more than one of them gives."], "rates_per_second": {"about": "At 25, 100, 250 and 400 °C, for crossing one copy of that saddle from the site that its barrier counts from, by transition-state theory with no tunnelling or recrossing. Every method takes r²SCAN+rVV10's prefactors, which treat the adatom alone, on a held slab, as a quantum harmonic oscillator. The prefactors haven't been checked against measurements, and an error of 0.1 eV in a barrier changes a rate 49-fold at 25 °C and 5.6-fold at 400 °C.", "hopping, in the easiest direction": {"prefactor": "2.8e12, 2.8e12, 2.8e12, 2.8e12 (from vibrations of 2.9, 4.6 and 5.2 THz at the site, and 4.6 and 5.4 THz across the saddle)", "r²SCAN+rVV10": "1.7e3, 1.2e5, 1.6e7, 2.3e8", "PBEsol": "3.1e1, 4.9e3, 1.6e6, 3.9e7", "RPBE": "5.1e2, 4.6e4, 7.8e6, 1.3e8", "fastest_over_slowest": "55, 25, 9.8, 5.9"}, "exchange with a surface atom": {"prefactor": "2.8e12, 2.8e12, 2.8e12, 2.8e12 (assumed to be that for hopping in the easiest direction, so these rates may be tenfold off or more)", "r²SCAN+rVV10": "2.2e4, 9.4e5, 6.7e7, 7.2e8", "PBEsol": "3.9e6, 5.9e7, 1.3e9, 7.1e9", "RPBE": "6.1e5, 1.3e7, 4.4e8, 3.1e9", "fastest_over_slowest": "1.8e2, 63, 19, 9.9"}}, "routes_in_r²SCAN+rVV10": {"barrier for hopping, in the easiest direction": "Routes of this height span the whole plane. On the corrected potential one of them has 2 moves, of 2.6 and 2.8 Å, and advances by (-1.8, 5.1) Å.", "barrier for exchange with a surface atom": "On the corrected potential the Ge atom that is pushed out ends 2.8 Å from where the adatom was."}, "sites_and_saddles_in_r²SCAN+rVV10": {"lowest site": {"place": "a long bridge (the lattice's own site)", "nearest_neighbours_A": "1 Ge at 2.35, 1 Mo at 2.41, 2 Mo at 2.61", "height_over_the_clean_slab's_outermost_atom_A": 1.37, "most_displaced_atom_of_the_slab": "Ge, by 0.35 Å", "adatom's_Bader_charge_e": -0.19, "adatom's_Hirshfeld_moment_muB": 1.88, "cell's_moment_muB": 1.89, "change_in_the_work_function_eV": -0.09, "atoms_around_the_adatom_A": "Co 0.00 0.00 0.00; Ge -1.09 -1.54 -1.42; Mo 1.06 1.50 -1.56; Mo -1.71 1.26 -1.52; Mo 1.76 -1.19 -1.52; Mo 0.04 0.05 -3.69"}, "saddle of the hop": {"energy_over_the_lowest_site_eV": 0.545, "place": "a short bridge", "nearest_neighbours_A": "1 Mo at 2.31, 1 Ge at 2.32", "height_over_the_clean_slab's_outermost_atom_A": 1.63, "most_displaced_atom_of_the_slab": "Ge, by 0.23 Å", "adatom's_Bader_charge_e": -0.07, "adatom's_Hirshfeld_moment_muB": 2.0, "cell's_moment_muB": 1.91, "change_in_the_work_function_eV": -0.17, "adatom's_rough_share_of_the_motion_along_the_path": 0.95, "atoms_around_the_adatom_A": "Co 0.00 0.00 0.00; Mo 1.41 0.00 -1.83; Ge -1.53 -0.02 -1.75; Mo -0.40 -2.50 -1.80; Mo 0.48 2.54 -1.82; Mo -2.25 2.59 -1.83; Mo 2.31 -2.56 -1.85; Mo 0.43 -1.27 -3.96; Mo -0.40 1.28 -3.96"}, "saddle of the exchange": {"energy_over_the_lowest_site_eV": 0.479, "nearest_neighbours_A": "1 Ge at 2.25, 2 Mo at 2.45, 1 Mo at 2.46", "height_over_the_clean_slab's_outermost_atom_A": 0.65, "most_displaced_atom_of_the_slab": "Ge, by 1.47 Å, with its neighbours 1 Co at 2.25, 1 Mo at 2.48, 2 Mo at 2.57 Å", "adatom's_Bader_charge_e": -0.28, "adatom's_Hirshfeld_moment_muB": 1.58, "cell's_moment_muB": 1.51, "change_in_the_work_function_eV": 0.11, "adatom's_rough_share_of_the_motion_along_the_path": 0.56, "atoms_around_the_adatom_A": "Co 0.00 0.00 0.00; Ge 1.29 1.83 0.20; Mo 1.45 -1.77 -0.87; Mo -2.15 0.78 -0.87; Mo -1.33 -1.89 -0.85; Mo -0.30 -0.43 -2.93; Mo 3.42 0.83 -0.84; Mo -0.36 3.50 -0.84; Mo 2.37 -0.38 -2.97; Mo -1.15 2.11 -2.97; Mo 1.52 2.15 -2.93"}, "end of the exchange": {"nearest_neighbours_A": "1 Ge at 2.28, 1 Mo at 2.48, 2 Mo at 2.61, 1 Mo at 2.66, 2 Mo at 2.81, 2 Mo at 2.93, 1 Mo at 2.98", "height_over_the_clean_slab's_outermost_atom_A": -0.34, "most_displaced_atom_of_the_slab": "Ge, by 1.91 Å, with its neighbours 1 Co at 2.28, 1 Mo at 2.59, 2 Mo at 2.72 Å", "place": "in the place of the atom that it pushed out", "adatom's_Bader_charge_e": -0.39, "adatom's_Hirshfeld_moment_muB": 1.66, "cell's_moment_muB": 2.11, "change_in_the_work_function_eV": 0.08, "atoms_around_the_adatom_A": "Co 0.00 0.00 0.00; Ge 0.83 1.17 1.77; Mo -0.83 -1.17 -2.03; Mo -2.61 0.14 0.12; Mo 1.00 -2.41 0.12; Mo 1.02 1.45 -1.98; Mo -0.77 2.70 0.19; Mo 2.80 0.17 0.19; Mo -1.66 1.39 -1.97; Mo 1.87 -1.10 -1.97; Mo -1.72 -2.43 0.08; Mo 1.99 2.81 0.15"}, "other site 1": {"energy_over_the_lowest_site_eV": 0.029, "place": "a long bridge (the lattice's own site)", "nearest_neighbours_A": "2 Mo at 2.35", "height_over_the_clean_slab's_outermost_atom_A": 1.44, "most_displaced_atom_of_the_slab": "Mo, by 0.12 Å", "adatom's_Bader_charge_e": -0.2, "adatom's_Hirshfeld_moment_muB": 1.81, "cell's_moment_muB": 1.78, "change_in_the_work_function_eV": -0.13, "atoms_around_the_adatom_A": "Co 0.00 0.00 0.00; Mo -0.85 -1.47 -1.62; Mo 1.10 1.29 -1.62; Ge -1.71 1.21 -1.43; Mo 1.93 -1.36 -1.63; Mo 0.07 -0.05 -3.75; Mo -3.52 -1.38 -1.67; Mo 0.13 3.78 -1.67"}}, "in_the_other_searches": {"RPBE": {"lowest site": {"place": "a long bridge (the lattice's own site)", "nearest_neighbours_A": "2 Mo at 2.36", "size_of_the_adatom's_moment_muB": 1.39}, "saddle of the easiest hop": {"place": "a short bridge", "nearest_neighbours_A": "1 Mo at 2.24, 1 Ge at 2.31", "size_of_the_adatom's_moment_muB": 1.46}}}, "clean_surface": {"work_function_eV": {"r²SCAN+rVV10": 4.54, "PBEsol": 4.54, "RPBE": 4.27}, "top_layer's_d_band_centre_from_the_Fermi_level_eV": {"r²SCAN+rVV10": {"Mo": -0.21}}}, "free_atom": {"moment_muB": {"r²SCAN+rVV10": 3.0, "PBEsol": 3.0, "RPBE": 3.0}}, "run_times": ["r²SCAN+rVV10 relaxation of a bulk metal in the DFT code (1 atoms): 9 s on 8 vCPUs (AMD EPYC).", "r²SCAN+rVV10 relaxation of a clean slab (64 atoms): 378 s on 16 vCPUs (AMD EPYC).", "search for sites and paths on the learned potential PET-OMat-S v1.0.0 (65 atoms): 263 s on 8 vCPUs (AMD EPYC).", "r²SCAN+rVV10 single points that steer the search in the DFT code, 6 runs (65 atoms): 184 to 507 s each on 16 vCPUs (AMD EPYC, Intel Xeon).", "search for sites and paths on the learned potential PET-OMat-S v1.0.0, corrected to the DFT points so far, 5 runs (65 atoms): 243 to 582 s each on 8 vCPUs (AMD EPYC, Intel Xeon).", "r²SCAN+rVV10 points that settle a minimum, and its search for lower states, in the DFT code, 3 runs (65 atoms): 556 to 879 s each on 16 vCPUs (AMD EPYC, Intel Xeon).", "r²SCAN+rVV10 points that settle a saddle, and its search for lower states, in the DFT code, 3 runs (65 atoms): 787 to 2,561 s each on 16 vCPUs (AMD EPYC).", "r²SCAN+rVV10 single point of a clean slab, with the search for lower states, in the DFT code (64 atoms): 747 s on 16 vCPUs (Intel Xeon 6975P-C).", "r²SCAN+rVV10 states of a free atom in the DFT code (1 atoms): 152 s on 8 vCPUs (AMD EPYC).", "r²SCAN+rVV10 single points for the adatom's vibrations in the DFT code, 2 runs (65 atoms): 1,049 to 1,647 s each on 16 vCPUs (AMD EPYC, Intel Xeon).", "PBEsol relaxation of a bulk metal in the DFT code (1 atoms): 7 s on 8 vCPUs (AMD EPYC).", "PBEsol relaxation of a clean slab, 2 runs (64 atoms): 33 to 381 s each on 16 vCPUs (AMD EPYC, Intel Xeon).", "PBEsol single point of a clean slab, with the search for lower states, in the DFT code (64 atoms): 293 s on 16 vCPUs (AMD EPYC).", "PBEsol states of a free atom in the DFT code (1 atoms): 26 s on 8 vCPUs (AMD EPYC).", "PBEsol points that settle a minimum, and its search for lower states, in the DFT code, 2 runs (65 atoms): 598 to 660 s each on 16 vCPUs (Intel Xeon).", "PBEsol points that settle a saddle, and its search for lower states, in the DFT code, 3 runs (65 atoms): 309 to 901 s each on 16 vCPUs (AMD EPYC, Intel Xeon).", "RPBE relaxation of a bulk metal in the DFT code (1 atoms): 7 s on 8 vCPUs (AMD EPYC).", "RPBE relaxation of a clean slab, 2 runs (64 atoms): 39 to 376 s each on 16 vCPUs (AMD EPYC).", "RPBE single point of a clean slab, with the search for lower states, in the DFT code (64 atoms): 335 s on 16 vCPUs (AMD EPYC).", "RPBE states of a free atom in the DFT code (1 atoms): 30 s on 8 vCPUs (AMD EPYC).", "RPBE points that settle a minimum, and its search for lower states, in the DFT code, 3 runs (65 atoms): 244 to 555 s each on 16 vCPUs (AMD EPYC, Intel Xeon).", "RPBE points that settle a saddle, and its search for lower states, in the DFT code, 3 runs (65 atoms): 447 to 814 s each on 16 vCPUs (AMD EPYC, Intel Xeon).", "RPBE single points that steer the search in the DFT code, 4 runs (65 atoms): 135 to 219 s each on 16 vCPUs (AMD EPYC 9755, Intel Xeon, Intel Xeon 6975P-C)."]}